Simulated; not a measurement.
{"formula": "Pd2Pt3Sn2", "space_group": "C2/m", "property": "relaxed structure and formation energy", "method": {"name": "r²SCAN", "program": "our DFT code", "known_error": "On alloys and other crystals with few anions or none in our tests, it missed measured formation enthalpies by 0.05 eV per atom and volumes by 1.5% on average. Its competing phases and elements may have used any of our builds. Put on one zero, their energies agreed within 0.13 meV per atom in nine of ten, but about one magnetic run in fifty ended in another state."}, "notes": ["A learned potential took the relaxation's first steps, and DFT finished it. No distortion of lower symmetry was looked for, except any that an order of spins or orbitals brings, so the crystal may be unstable against one.", "The values with spin–orbit coupling rest on a further run, with no atom moved. All the others leave it out. In our tests on six compounds, our DFT code and VASP differed by 0.01 eV per atom on average in the coupling's effect on the formation energy.", "The hull is built from a list of measured and predicted phases of these elements, in the same method. Most of those were relaxed by a learned potential and then loosely by DFT, which in a few left the potential's cell as it was.", "In our tests the cohesive energies of 22 transition metals missed by 0.4 eV per atom on average, and a compound carries its elements' errors in proportion.", "The states at the Fermi level are averaged over about 0.1 eV.", "A label such as Pt1 counts that element's sites, in the structure's order.", "The formation energy is relative to fcc Pd (ferromagnetic in r²SCAN, unlike the real metal; the moments lower that metal by about 10 meV per Pd atom), fcc Pt and grey Sn.", "Our list of phases has no other structure of this formula, so none was compared.", "r²SCAN puts grey tin, the reference for Sn, about 0.1 eV per atom too far below white tin, the metal (against the real difference in Mehl et al., arXiv:2010.07168). So a metal's formation energy can be about 0.1 eV too high for each Sn atom, as our fit to measured intermetallics also finds, with a wide scatter. That changes its energy above the hull only where elemental Sn is a competing phase."], "values": {"formation_energy_eV_per_atom": -0.409, "energy_above_hull_meV_per_atom": 71, "cohesive_energy_eV_per_atom": 4.95, "band_gap_eV": 0.0, "states_at_fermi_level_per_eV_per_atom": 0.41, "unenhanced_sommerfeld_coefficient_mJ_per_K2_per_mol_of_atoms": 0.98, "density_g_per_cm3": 13.98, "volume_Å3_per_atom": 17.58, "magnetic_order": "none", "formation_energy_with_spin_orbit_eV_per_atom": -0.377, "band_gap_with_spin_orbit_eV": 0.0, "states_at_fermi_level_with_spin_orbit_per_eV_per_atom": 0.43, "dimensions_of_bonding": 3, "is_polar": false, "nearest_neighbours_Å": {"Pt–Sn": 2.68, "Pd–Sn": 2.75, "Pd–Pt": 2.78}, "neighbours": {"Pd": "4 Sn (2 at 2.75, 1 at 2.84 and 1 at 2.91 Å), 5 Pt (1 at 2.78 and 4 at 2.81 Å) and 2 Pd at 2.89 Å", "Pt1": "6 Pd (2 at 2.78 and 4 at 2.81 Å), 2 Pt at 2.80 Å and 4 Sn at 2.89 Å [cuboctahedron]", "Pt2": "4 Sn (1 at 2.68, 1 at 2.72 and 2 at 2.78 Å), 3 Pt at 2.80 Å and 2 Pd at 2.81 Å", "Sn": "6 Pt at 2.68 to 2.89 Å and 4 Pd (2 at 2.75, 1 at 2.84 and 1 at 2.91 Å)"}, "shortest_distances_of_other_pairs_Å": {"Sn–Sn": 3.83}, "lowest_mixture_of_other_formulas": [{"formula": "Pt2PdSn", "space_group": "P4/mmm", "share_of_atoms": 0.571, "formation_energy_eV_per_atom": -0.448, "structure_is_from": "OQMD"}, {"formula": "Pd2PtSn", "space_group": "P4/mmm", "share_of_atoms": 0.286, "formation_energy_eV_per_atom": -0.481, "structure_is_from": "Alexandria"}, {"formula": "PtSn", "space_group": "P6_3/mmc", "share_of_atoms": 0.143, "formation_energy_eV_per_atom": -0.607, "structure_is_from": "the Materials Project"}], "energy_above_that_mixture_meV_per_atom": 71}, "structure": {"cell": {"a": 8.693, "b": 3.992, "c": 7.993, "beta": 117.49}, "sites": [["Pd", "4i", 0.2433, 0, 0.8663], ["Pt", "2a", 0, 0, 0], ["Pt", "4i", 0.2529, 0, 0.3788], ["Sn", "4i", 0.5013, 0, 0.2613]], "relaxed_in": "r²SCAN", "before_relaxation": {"source": "a calculated one from the Alexandria database", "space_group": "C2/m", "cell": {"a": 8.815, "b": 4.039, "c": 7.982, "beta": 117.34}, "sites": [["Pd", "4i", 0.2444, 0, 0.8663], ["Pt", "2a", 0, 0, 0], ["Pt", "4i", 0.2518, 0, 0.3794], ["Sn", "4i", 0.4989, 0, 0.261]]}}, "notes_on_the_results": {"notes": ["No lower state came from starting with parallel spins."]}, "run_times": {"relaxation_and_ground_state": ["The learned potential PET-MAD, first guess at the structure, which DFT may not use (7 atoms): 10 s on 4 vCPUs (AMD EPYC).", "Our DFT code, r²SCAN single point, 4 runs (7 atoms): from 10 s (288 k-points, light settings) to 24 s (288 k-points, spin-polarised, light settings) on 4 vCPUs, summing to 62 s.", "Our DFT code, r²SCAN single point (7 atoms, 810 k-points): 11 s on 16 vCPUs (AMD EPYC).", "Our DFT code, r²SCAN relaxation, 2 runs (7 atoms): 13 s (375 k-points, 5 steps) and 16 s (810 k-points, 4 steps) on 16 vCPUs (AMD EPYC).", "Our DFT code, r²SCAN single point with band energies (7 atoms, 400 k-points, bands at 546 k-points): 14 s on 16 vCPUs (AMD EPYC).", "Our DFT code, r²SCAN single point with density of states (7 atoms, 192 k-points, 1,536-point k-mesh for the density of states): 11 s on 16 vCPUs (AMD EPYC).", "Our DFT code, r²SCAN+SOC single point with density of states (7 atoms, 192 k-points, 1,536-point k-mesh for the density of states): 34 s on 16 vCPUs (AMD EPYC).", "Together these used 31 vCPU-minutes."]}}